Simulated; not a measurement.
{"formula": "Mg3Co3(AsO4)4", "space_group": "P2_1/c", "property": "relaxed structure and formation energy", "method": {"name": "r²SCAN+U (U = 2.3 eV on Co)", "program": "dft", "known_error": "On oxides and halides with a U in our tests, it missed measured formation enthalpies by 0.03 eV per atom and volumes by 1% on average. Its competing phases and elements may have used any of our builds. Put on one zero, their energies agreed within 0.13 meV per atom in nine of ten, but about one magnetic run in fifty ended in another state."}, "notes": ["A learned potential took the relaxation's first steps, and DFT finished it. No distortion of lower symmetry was looked for, except any that an order of spins or orbitals brings, so the crystal may be unstable against one.", "The hull is built from a list of measured and predicted phases of these elements, in the same method. Most of those were relaxed by a learned potential and then loosely by DFT, which in a few left the potential's cell as it was.", "The energies of the metals with a U, and of O₂, F₂ and Cl₂, each have a shift that is fitted to measured formation enthalpies.", "A label such as Mg1 counts that element's sites, in the structure's order.", "The formation energy is relative to hcp Mg, Co's fitted energy, black As (not its usual form) and O₂'s fitted energy.", "Its gap is called direct or indirect in the zone of the magnetic cell, which is twice as large as the crystal's primitive cell and folds its bands.", "In our tests on oxides, the gap in r²SCAN with a U missed measured ones by 0.5 eV on average, and was about as often too wide as too narrow.", "r²SCAN+U can choose the wrong magnetic order, or give one to a crystal that really has none."], "caution": "Some of these results are doubtful; see the notes after them.", "values": {"formation_energy_eV_per_atom": -1.843, "energy_above_hull_meV_per_atom": 38, "band_gap_eV": 3.11, "gap_is_direct": true, "least_direct_gap_eV": 3.11, "density_g_per_cm3": 4.24, "volume_Å3_per_atom": 12.14, "magnetic_order": "antiferromagnetic", "kind_of_order_is_decided_in_this_method": true, "net_moment_μB_per_formula_unit": 0.0, "dimensions_of_bonding": 3, "is_polar": false, "nearest_neighbours_Å": {"As–O": 1.65, "Mg–O": 1.95, "Co–O": 1.98}, "neighbours": {"Mg1": "6 O (2 at 1.99, 2 at 2.04 and 2 at 2.18 Å) [MgO₆ octahedron, angles 83 to 97°]", "Mg2": "5 O at 1.95 to 2.16 Å [1 more O at 2.90 Å]", "Co1": "4 O (2 at 1.98 and 2 at 2.03 Å) [CoO₄ square, angles 81 to 99°]", "Co2": "5 O at 1.98 to 2.12 Å [CoO₅ trigonal bipyramid]", "As1 and As2": "4 O at 1.65 to 1.75 Å [AsO₄ tetrahedron, angles 102 to 116°]", "O1, O3, O4, O5 and O8": "1 As at 1.67 to 1.73 Å, 1 Co at 1.98 to 2.12 Å and 1 Mg at 2.04 to 2.18 Å", "O2 and O6": "1 As at 1.65 Å and 1 Mg at 1.95 to 1.99 Å", "O7": "1 As at 1.75 Å, 2 Co at 2.03 and 2.09 Å and 1 Mg at 2.14 Å"}, "shortest_distances_of_other_pairs_Å": {"Mg–Co": 3.01, "Co–Co": 3.65}, "lowest_mixture_of_other_formulas": [{"formula": "Co3(AsO4)2", "space_group": "P2_1/c", "share_of_atoms": 0.5, "formation_energy_eV_per_atom": -1.437, "structure_is_from": "the Materials Project"}, {"formula": "Mg3(AsO4)2", "space_group": "I-4", "share_of_atoms": 0.5, "formation_energy_eV_per_atom": -2.324, "structure_is_from": "the Materials Project"}], "energy_above_that_mixture_meV_per_atom": 38}, "structure": {"cell": {"a": 8.397, "b": 5.074, "c": 15.932, "beta": 111.61}, "sites": [["Mg", "2a", 0, 0, 0], ["Mg", "4e", 0.3244, 0.0489, 0.2912], ["Co", "2d", 0.5, 0, 0.5], ["Co", "4e", 0.195, 0.5008, 0.3706], ["As", "4e", 0.038, 0.0128, 0.646], ["As", "4e", 0.4127, 0.5041, 0.6025], ["O", "4e", 0.0198, 0.6827, 0.6273], ["O", "4e", 0.0935, 0.1776, 0.5722], ["O", "4e", 0.1573, 0.6041, 0.8499], ["O", "4e", 0.1873, 0.0991, 0.7488], ["O", "4e", 0.2448, 0.5741, 0.5088], ["O", "4e", 0.3977, 0.5985, 0.6985], ["O", "4e", 0.4259, 0.205, 0.9081], ["O", "4e", 0.5021, 0.6986, 0.8931]], "relaxed_in": "r²SCAN+U (U = 2.3 eV on Co)", "before_relaxation": {"source": "a calculated one from the Materials Project", "space_group": "P2_1/c", "cell": {"a": 8.676, "b": 5.16, "c": 16.05, "beta": 112.28}, "sites": [["Mg", "2a", 0, 0, 0], ["Mg", "4e", 0.312, 0.0455, 0.2878], ["Co", "2d", 0.5, 0, 0.5], ["Co", "4e", 0.2035, 0.5096, 0.375], ["As", "4e", 0.0374, 0.0085, 0.6485], ["As", "4e", 0.4175, 0.5031, 0.6034], ["O", "4e", 0.0221, 0.6758, 0.632], ["O", "4e", 0.0882, 0.1758, 0.573], ["O", "4e", 0.1536, 0.6061, 0.8475], ["O", "4e", 0.1898, 0.0955, 0.7526], ["O", "4e", 0.2441, 0.5562, 0.5082], ["O", "4e", 0.3995, 0.591, 0.6999], ["O", "4e", 0.4289, 0.2141, 0.9078], ["O", "4e", 0.4889, 0.7041, 0.8925]]}}, "notes_on_the_results": {"notes": ["Through its 6 O, Mg1 shares edges with 2 Co, and corners with 6 As. Through its 5 O, Mg2 shares edges with 2 Co, and corners with 1 Co and 5 As. Through its 4 O, Co1 shares edges with 2 Mg, and corners with 2 Co (Co–O–Co 126°) and 4 As. Through its 5 O, Co2 shares edges with 2 Mg, and corners with 1 Mg, 1 Co (Co–O–Co 126°) and 5 As. Through its 4 O, As1 shares corners with 4 Mg and 3 Co. Through its 4 O, As2 shares corners with 4 Mg and 4 Co.", "No other structure of this formula was found to lie lower.", "Occupations of the d shells' natural orbitals, out of 1 for each spin, with U = 2.3 eV on Co: Co1, majority 1.00 × 3, 0.99, 0.98 and minority 1.00, 0.98, 0.17, 0.04 × 2; Co2, majority 1.00 × 3, 0.99 × 2 and minority 1.00, 0.99, 0.13, 0.07, 0.05.", "The electrons with a U may settle in several states, and the search for others didn't end, so a lower one may have been missed."]}, "run_times": {"relaxation_and_ground_state": ["The learned potential PET-OMat, first guess at the structure, which DFT may not use (52 atoms): 9 s on 4 vCPUs (AMD EPYC).", "r²SCAN+U single point, 17 runs: from 27 s (52 atoms, 12 k-points, light settings) to 13 min (104 atoms, 9 k-points, spin-polarised, light settings) on 4 vCPUs, summing to 48 min.", "r²SCAN+U single point, 9 runs (spin-polarised): from 19 s (52 atoms, 12 k-points, light settings) to 4.3 min (52 atoms, 72 k-points) on 16 vCPUs, summing to 11 min.", "r²SCAN+U single point, 5 runs (spin-polarised): from 5 s (52 atoms, 18 k-points) to 15 s (104 atoms, 36 k-points) on one H100 GPU, summing to 37 s.", "r²SCAN+U search for the lowest filling of the orbitals (52 atoms, 6 k-points, spin-polarised, light settings): 90 s on one H100 GPU.", "r²SCAN+U relaxation (52 atoms, 18 k-points, spin-polarised, 10 steps): 1.9 min on 16 vCPUs (AMD EPYC).", "r²SCAN+U search for the lowest filling of the orbitals, with its SCF unconverged (104 atoms, 4 k-points, spin-polarised, light settings): 97 min on 4 vCPUs (AMD EPYC).", "r²SCAN+U single point with band energies, 2 runs (104 atoms, 36 k-points, spin-polarised): 6.5 min (bands at 29 k-points) and 7.1 min (bands at 21 k-points) on 16 vCPUs (AMD EPYC).", "Together these used 17 vCPU-hours and 2.1 min of an H100."]}}